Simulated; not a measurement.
{"formula": "Rb2Te", "space_group": "Fm-3m", "property": "spin–orbit splittings at the band edges", "method": {"name": "r²SCAN with spin–orbit coupling", "program": "dft", "known_error": "In our tests on 11 semiconductors with no atom heavier than tellurium, r²SCAN's split-off energies were typically 5% under the measured ones (in Carrier and Wei, arXiv:cond-mat/0403409), while its gaps are usually too narrow, and its spin splittings have had only one test against measurement (Sakano et al., arXiv:1205.3005)."}, "notes": ["The bands, and so the gap, were made self-consistent with spin–orbit coupling, with no atom moved.", "The crystal has an inversion, which with time reversal keeps every level twofold, so no band's spins are split.", "The remaining notes are on the crystal's structure and ground state.", "A real form can lie above another if it is made at high pressure or temperature. DFT can also misrank two forms, as r²SCAN puts rutile above anatase, and hcp Co above bcc.", "The gap in r²SCAN+rVV10 is typically 20 to 30% too narrow, by our tests.", "With spin–orbit coupling a gap in r²SCAN+rVV10 is usually too narrow, so it needn't be nearer the real one than the gap without."], "caution": "The crystal's structure or ground state is in some doubt; see the notes after the results.", "values": {"r²SCAN_gap_without_the_coupling_eV": 2.34, "r²SCAN_gap_with_the_coupling_eV": 2.15, "valence_top_at": "X", "conduction_bottom_at": "Γ", "valence_spin_splitting_meV": 0, "valence_spin_splitting_coefficient_α_eV_Å": 0, "conduction_spin_splitting_meV": 0, "conduction_spin_splitting_coefficient_α_eV_Å": 0}, "measured": ["Measured on Rb2Te (phase not stated): band gap 3.3 eV."], "structure": {"cell": {"a": 8.476}, "sites": [["Rb", "8c", 0.25, 0.25, 0.25], ["Te", "4a", 0, 0, 0]], "relaxed_in": "r²SCAN+rVV10", "starting_structure": "a calculated one from the Materials Project"}, "ground_state": {"method": "r²SCAN+rVV10", "program": "dft", "energy_above_hull_meV_per_atom": 8, "magnetic_order": "none"}, "notes_on_the_results": {"notes": ["Without the coupling, the valence edge at X has three levels within 741 meV. With it, the second pair of levels there lies 290 meV lower than the first, and the third 1.05 eV lower. The closest fit to one threefold level has a split-off energy of 574 meV. That doesn't count as a value, since levels so far apart may be unrelated, and fit by chance.", "Without the coupling, the conduction edge isn't a threefold level that lies clear of the other bands, so it gets no split-off energy.", "The remaining notes are on the crystal's structure and ground state.", "The crystal lies 8 meV per atom above another structure of this formula, one from the Materials Project in space group Pnma."]}, "run_times": {"this_property": ["r²SCAN single point, 2 runs (3 atoms): 6 s (4×4×4 k-mesh) and 7 s (7×7×7 k-mesh) on 4 vCPUs (AMD EPYC).", "r²SCAN single point with band energies, 2 runs (3 atoms, 4×4×4 k-mesh): 6 s (bands at 12 k-points) and 7 s (bands at 33 k-points) on 4 vCPUs (AMD EPYC).", "r²SCAN+SOC single point with band energies (3 atoms, 4×4×4 k-mesh, with a search for the band edges over many further k-points): 6 s on 16 vCPUs (AMD EPYC).", "Together these used 3.3 vCPU-minutes."]}}